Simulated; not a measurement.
{"material": "amorphous Ge₁₇Si₁₄Se₅₇Te₁₂", "nominal_atomic_percent": {"Ge": 17.0, "Se": 57.0, "Si": 14.0, "Te": 12.0}, "how_its_cells_were_made": "A learned potential (a NEP) cooled 6 melts of about 100 atoms (starting temperature 1200 K) at 0.7 K/ps, under 0.3 GPa, and another, PET-MAD, annealed them. VASP, in r²SCAN+rVV10 without spin, then relaxed each glass's atoms and volume at 0 K. The melts were cooled under a load, which was chosen to bring six trial glasses near their measured densities. So fast a quench leaves more disorder than a real glass has, and the composition may really crystallise or unmix.", "cell": "Number 4 of 6. One cell's values scatter about the glass's.", "atoms_in_the_cell": {"Ge": 17, "Se": 57, "Si": 14, "Te": 12}, "structure": {"method": "A learned potential's quench, last relaxed in r²SCAN+rVV10 by our DFT code.", "cubic_cell_side_angstrom": 14.877, "positions_angstrom": {"Ge": [[13.46, 5.48, 14.05], [12.9, 4.57, 10.77], [8.87, 3.1, 3.63], [13.92, 14.87, 5.92], [2.59, 0.24, 6.21], [4.0, 7.14, 0.52], [12.07, 3.42, 5.24], [5.91, 1.0, 4.4], [3.38, 3.85, 6.98], [11.28, 8.16, 9.77], [7.87, 12.51, 9.53], [4.94, 4.84, 9.78], [0.97, 12.16, 8.02], [2.32, 6.2, 12.48], [11.42, 5.39, 2.43], [6.47, 7.58, 2.33], [12.26, 5.72, 7.88]], "Se": [[9.82, 13.89, 9.78], [4.64, 2.73, 10.87], [2.72, 13.78, 8.15], [8.14, 12.68, 3.19], [11.39, 10.52, 9.75], [12.06, 1.32, 12.67], [10.68, 13.2, 5.51], [6.59, 0.13, 1.2], [0.07, 7.03, 12.96], [0.02, 3.35, 11.11], [2.99, 13.31, 0.99], [6.69, 5.61, 11.21], [8.48, 14.55, 13.02], [12.79, 3.52, 3.0], [5.04, 10.29, 5.41], [7.76, 11.81, 7.28], [7.71, 10.57, 10.92], [10.12, 7.94, 11.81], [3.13, 7.23, 5.71], [2.96, 13.73, 4.34], [5.97, 5.87, 0.77], [7.03, 3.07, 13.88], [12.56, 6.8, 0.9], [9.16, 9.64, 5.22], [11.41, 10.66, 2.76], [4.81, 11.29, 9.2], [0.09, 0.66, 2.43], [6.28, 8.16, 7.89], [10.52, 7.33, 7.68], [11.96, 1.31, 6.28], [11.33, 7.07, 4.15], [10.12, 11.35, 13.43], [4.64, 0.26, 13.18], [6.29, 14.24, 10.0], [8.43, 2.49, 10.39], [0.56, 0.43, 13.32], [9.84, 1.04, 2.91], [11.61, 4.89, 12.67], [4.51, 8.91, 2.03], [13.32, 9.78, 14.38], [13.6, 5.08, 6.1], [13.28, 12.62, 11.82], [5.63, 4.73, 7.57], [14.31, 3.45, 0.0], [2.91, 4.32, 13.79], [4.5, 1.61, 6.55], [9.82, 3.99, 5.66], [1.34, 10.68, 6.21], [6.83, 6.88, 4.57], [7.76, 0.47, 6.02], [3.63, 8.04, 13.2], [0.71, 1.66, 6.16], [9.3, 4.62, 1.79], [3.38, 1.84, 1.77], [12.55, 13.45, 0.29], [6.58, 3.36, 3.88], [11.47, 3.82, 9.08]], "Si": [[8.21, 0.27, 10.83], [9.89, 10.21, 11.48], [5.28, 8.04, 5.8], [6.7, 3.37, 11.65], [2.25, 14.87, 2.51], [10.12, 8.81, 3.32], [12.35, 11.71, 13.72], [9.84, 11.57, 4.2], [9.02, 14.42, 4.45], [6.75, 0.81, 13.92], [5.99, 10.4, 7.49], [13.34, 14.39, 13.24], [4.4, 0.17, 0.57], [14.13, 2.25, 12.95]], "Te": [[8.61, 8.66, 1.34], [2.51, 5.91, 9.89], [3.23, 9.27, 9.5], [3.34, 4.98, 4.55], [2.06, 5.48, 1.03], [13.83, 10.47, 5.22], [0.47, 10.51, 0.92], [14.04, 13.5, 3.7], [13.52, 13.28, 7.95], [1.15, 10.87, 10.3], [0.13, 9.03, 3.16], [13.72, 6.92, 9.75]]}}, "density": {"method": "The volume that VASP's r²SCAN+rVV10 gave after the learned potential's quench.", "known_error": "It was about 4% under the measured density in 32 chalcogenide glasses and films.", "g_per_cm3": 3.86}, "thermal_conductivity": {"method": "Calculated by the harmonic theory of Allen and Feldman, in r²SCAN+rVV10 without spin, by our plane-wave PAW DFT code. That relaxed the cell's atoms again at its volume, to 0.003 eV/Å, and found its force constants by perturbation theory, at 300 eV and Γ. They were interpolated to 4×4×4 wavevectors, with the long-ranged forces of the Born charges. A mode's diffusivity sums its couplings to the others by the heat flux, and we gave that sum's delta function a Gaussian's standard deviation of 0.43 meV, which is four spacings of the lower half of the modes. The modes have Bose–Einstein statistics, and the structure is frozen at every temperature. Anharmonicity, the long free paths of sound waves, any electrons' heat and a film's interfaces are left out.", "known_error": "It usually reads low, and it failed its check on changes. For about 35 chalcogenide glasses and films at room temperature, it gave a median of about 0.75 of the measured value, and 0.6 to 1.15 for eight in ten. Most bulk selenides read about 0.7, as did Ge₂Sb₂Te₅, the best-measured film, while one laboratory's films and two Te-rich glasses mostly read high. It followed the changes among bulk Ge–Ga–Se glasses, but among like tellurides it did worse than assuming none. Other temperatures are unchecked, and many such glasses soften or crystallise below 600 K.", "at_300_k_w_per_m_k": 0.13, "along_x_y_and_z_at_300_k_w_per_m_k": [0.104, 0.158, 0.127], "by_temperature_w_per_m_k": {"100 K": 0.116, "150 K": 0.123, "200 K": 0.127, "250 K": 0.129, "300 K": 0.13, "400 K": 0.131, "500 K": 0.132, "600 K": 0.132}}, "dielectric_response": {"method": "Perturbation theory in r²SCAN+rVV10 by our DFT code, on one shifted k-point, with the ions' part from the harmonic modes at Γ. One soft mode can dominate that part in a cell.", "known_error": "These weren't checked against measurements, and defect levels in a quenched cell's gap can inflate them. In 99 chalcogenide cells the electronic constant was a median 6% above that of a method in VASP, and the static one 9%. In this cell, the program warned that the k-points may be too few for this response.", "electronic_dielectric_constant": 5.84, "static_dielectric_constant": 7.84, "mean_born_charges_e": {"Ge": 2.27, "Se": -1.2, "Si": 2.26, "Te": -0.18}}, "run_times": ["r²SCAN+rVV10 relaxation, perturbation theory with a field and Allen–Feldman sums in our DFT code (100 atoms): 922 s on 16 vCPUs (AMD EPYC)."]}